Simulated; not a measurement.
{"formula": "Ti2InC", "space_group": "P6_3/mmc", "property": "the optical frequencies, with the atoms that move in each", "method": {"name": "lattice dynamics at Γ, starting from the crystal as relaxed in r²SCAN+D4", "program": "our DFT code", "run_in": "r²SCAN+D4", "as_run": ["Our DFT code calculated the vibrations at Γ from displacements in r²SCAN+D4, for the relaxed crystal."], "in_general": "The harmonic frequencies at the zone centre of the primitive cell are calculated in the ground state's own method and magnetic order, for a metal or an insulator. They leave out the longitudinal shift, anharmonicity and the rest of the zone, so they can't show that a crystal is stable. Against 15 or more crystals' measurements, r²SCAN's and HSE06's highest frequency was typically 2 or 3% off, more if soft. Our DFT code gives the force constants, or VASP the forces on displaced atoms, from which our own scripts take them. The scripts impose the crystal's symmetry and the acoustic sum rule, and find the modes."}, "notes": ["Our DFT code calculated the vibrations at Γ from displacements in r²SCAN+D4, for the relaxed crystal."], "structure": {"cell": {"a": 3.125, "c": 14.098}, "sites": [["Ti", "4f", "1/3", "2/3", 0.5787], ["In", "2c", "1/3", "2/3", 0.25], ["C", "2a", 0, 0, 0]], "relaxed_in": "r²SCAN+D4", "starting_structure": "a calculated one from the Materials Project"}, "values": {"lowest_optical_vibration_at_Γ_in_cm⁻¹": 68, "highest_vibration_at_Γ_without_the_longitudinal_shift_in_cm⁻¹": 637}, "notes_on_the_results": {"notes": ["Optical vibrations at Γ in cm⁻¹, each with the element that has the largest share of its kinetic energy: 68 (×2, 100% In), 88 (×2, 89% Ti), 101 (×2, 48% In), 130 (98% In), 150 (90% Ti), 201 (48% In), 263 (×2, 100% Ti), 267 (×2, 100% Ti), 373 (100% Ti), 384 (98% Ti), 583 (89% C), 593 (90% C), 636 (×2, 89% C), 637 (×2, 89% C).", "Each element's frequency in cm⁻¹, if one of its atoms moved in every primitive cell, all in step, with the other atoms held, as a root mean square over sites and directions: Ti 269, In 99 and C 588. That leaves out the forces between an atom and its own copies, the nearest 3.1 Å away, so an atom that moved alone could be far faster. The root mean square of all the frequencies at Γ, with the three acoustic ones as zero, is 354 cm⁻¹."]}, "run_times": {"this_calculation": ["Our DFT code, r²SCAN+D4 finite-difference Γ-point phonons with their ground state (8 atoms, 1,024 k-points): 87 s on 16 vCPUs (Intel Xeon)."]}}